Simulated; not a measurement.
{"formula": "CsKNaH3", "space_group": "P2_1/m", "property": "spin–orbit splittings at the band edges", "method": {"name": "r²SCAN with spin–orbit coupling", "program": "dft", "known_error": "In our tests on 11 semiconductors with no atom heavier than tellurium, r²SCAN's split-off energies were typically 5% under the measured ones (in Carrier and Wei, arXiv:cond-mat/0403409), while its gaps are usually too narrow, and its spin splittings have had only one test against measurement (Sakano et al., arXiv:1205.3005)."}, "notes": ["The bands, and so the gap, were made self-consistent with spin–orbit coupling, with no atom moved.", "The crystal has an inversion, which with time reversal keeps every level twofold, so no band's spins are split.", "Coordinates of k are in the reciprocal axes of the conventional cell.", "The remaining notes are on the crystal's structure and ground state.", "The gap in r²SCAN is typically 20 to 30% too narrow, by our tests."], "structure": {"cell": {"a": 6.867, "b": 4.118, "c": 9.638, "beta": 101.63}, "sites": [["Cs", "2e", 0.1569, 0.25, 0.1811], ["K", "2e", 0.7372, 0.25, 0.4431], ["Na", "2e", 0.3773, 0.25, 0.8573], ["H", "2e", 0.0691, 0.25, 0.6725], ["H", "2e", 0.5373, 0.25, 0.6694], ["H", "2e", 0.6885, 0.25, 0.0464]], "relaxed_in": "r²SCAN", "starting_structure": "a calculated one from the Alexandria database"}, "values": {"r²SCAN_gap_without_the_coupling_eV": 3.31, "r²SCAN_gap_with_the_coupling_eV": 3.31, "valence_top_at": "zone-boundary point k = (0.5, 0, −0.5)", "conduction_bottom_at": "near k = (0.02, 0, −0.5)", "valence_spin_splitting_meV": 0, "valence_spin_splitting_coefficient_α_eV_Å": 0, "conduction_spin_splitting_meV": 0, "conduction_spin_splitting_coefficient_α_eV_Å": 0}, "ground_state": {"method": "r²SCAN", "program": "dft", "energy_above_hull_meV_per_atom": 21, "magnetic_order": "none"}, "notes_on_the_results": {"notes": ["Without the coupling, neither edge is a threefold level that lies clear of the other bands, so no split-off energy is given."]}, "run_times": {"this_property": ["r²SCAN+SOC single point with band energies (12 atoms, 36 k-points, with a search for the band edges over many further k-points): 9 s on 16 vCPUs (Intel Xeon)."]}}